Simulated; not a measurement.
{"formula": "Ag3Zn2F7", "space_group": "I4/mmm", "property": "relaxed structure and formation energy", "method": {"name": "r²SCAN", "program": "dft", "known_error": "On oxides and halides in our tests, it missed measured formation enthalpies by 0.07 eV per atom and volumes by 1% on average. Its competing phases and elements may have used any of our builds. Put on one zero, their energies agreed within 0.13 meV per atom in nine of ten, but about one magnetic run in fifty ended in another state."}, "notes": ["A learned potential took the relaxation's first steps, and DFT finished it. No distortion of lower symmetry was looked for, except any that an order of spins or orbitals brings, so the crystal may be unstable against one.", "The hull is built from a list of measured and predicted phases of these elements, in the same method. Most of those were relaxed by a learned potential and then loosely by DFT, which in a few left the potential's cell as it was.", "In our tests the cohesive energies of 22 transition metals missed by 0.4 eV per atom on average, and a compound carries its elements' errors in proportion.", "A label such as Ag1 counts that element's sites, in the structure's order.", "The formation energy is relative to fcc Ag, hcp Zn and F₂ molecules.", "Our list of phases has no other structure of this formula, so none was compared.", "r²SCAN puts Cu's and Ag's filled d levels too high, so such a compound's gap is typically 1 to 2 eV too narrow, and can close."], "values": {"formation_energy_eV_per_atom": -1.846, "energy_above_hull_meV_per_atom": 37, "cohesive_energy_eV_per_atom": 3.32, "band_gap_eV": 1.68, "gap_is_direct": false, "least_direct_gap_eV": 2.1, "density_g_per_cm3": 6.15, "volume_Å3_per_atom": 13.22, "magnetic_order": "none", "dimensions_of_bonding": 3, "is_polar": false, "nearest_neighbours_Å": {"Zn–F": 1.98, "Ag–F": 2.27}, "neighbours": {"Ag1": "12 F (8 at 2.78 and 4 at 2.82 Å) [AgF₁₂ cuboctahedron]", "Ag2": "9 F (1 at 2.27, 4 at 2.66 and 4 at 2.84 Å)", "Zn": "6 F (1 at 1.98, 4 at 2.00 and 1 at 2.01 Å) [ZnF₆ octahedron]", "F1": "2 Zn at 2.01 Å (180° apart) and 4 Ag at 2.82 Å", "F2": "1 Zn at 1.98 Å and 5 Ag (1 at 2.27 and 4 at 2.84 Å)", "F3": "2 Zn at 2.00 Å (176° apart) and 4 Ag (2 at 2.66 and 2 at 2.78 Å)"}, "shortest_distances_of_other_pairs_Å": {"Ag–Zn": 3.29, "Ag–Ag": 3.7, "Zn–Zn": 3.99}, "lowest_mixture_of_other_formulas": [{"formula": "Ag2ZnF4", "space_group": "Pbam", "share_of_atoms": 0.583, "formation_energy_eV_per_atom": -1.78, "structure_is_from": "OQMD"}, {"formula": "AgZnF3", "space_group": "R-3c", "share_of_atoms": 0.417, "formation_energy_eV_per_atom": -2.028, "structure_is_by_analogy": true}], "energy_above_that_mixture_meV_per_atom": 37}, "structure": {"cell": {"a": 3.99, "c": 19.925}, "sites": [["Ag", "2a", 0, 0, 0], ["Ag", "4e", 0, 0, 0.1856], ["Zn", "4e", 0, 0, 0.3991], ["F", "2b", 0, 0, 0.5], ["F", "4e", 0, 0, 0.2995], ["F", "8g", 0, 0.5, 0.0972]], "relaxed_in": "r²SCAN", "before_relaxation": {"source": "a calculated one from the Alexandria database", "space_group": "I4/mmm", "cell": {"a": 4.086, "c": 20.303}, "sites": [["Ag", "2a", 0, 0, 0], ["Ag", "4e", 0, 0, 0.1863], ["Zn", "4e", 0, 0, 0.3991], ["F", "2b", 0, 0, 0.5], ["F", "4e", 0, 0, 0.2997], ["F", "8g", 0, 0.5, 0.0975]]}}, "notes_on_the_results": {"notes": ["Through its 12 F, Ag1 shares faces with 6 Ag and 8 Zn, and corners with 12 Ag. Through its 9 F, Ag2 shares faces with 5 Ag and 4 Zn, edges with 4 Ag, and corners with 8 Ag and 1 Zn. Through its 6 F, Zn shares faces with 8 Ag, and corners with 1 Ag and 5 Zn (Zn–F–Zn 176 to 180°).", "No moments survive from a start with parallel spins.", "The band gap is indirect, from the zone-boundary point k = (0.5, 0, 0.5) to Γ. The least direct gap lies at Γ. Here k is in the reciprocal axes of the conventional cell."]}, "run_times": {"relaxation_and_ground_state": ["The learned potential PET-MAD, first guess at the structure, which DFT may not use (12 atoms): 12 s on 4 vCPUs (Intel Xeon).", "r²SCAN single point (12 atoms, 64 k-points, spin-polarised): 10 s on 4 vCPUs (AMD EPYC).", "r²SCAN relaxation (12 atoms, 64 k-points, 6 steps): 10 s on 4 vCPUs (AMD EPYC).", "r²SCAN relaxation (12 atoms, 256 k-points, 2 steps): 6 s on 16 vCPUs (AMD EPYC).", "r²SCAN single point with band energies, 2 runs (12 atoms, 64 k-points): 9 s (bands at 8 k-points) and 12 s (bands at 60 k-points) on 4 vCPUs (AMD EPYC).", "Together these used 5.1 vCPU-minutes."]}}